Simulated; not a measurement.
{"formula": "Cr4Ga2CN", "space_group": "P-3m1", "property": "magnetic ground state among collinear orders", "method": {"name": "r²SCAN", "program": "dft", "known_error": "On metals of V to Ni other than oxides and halides in our tests, it told rightly whether a magnet has a net moment or is an antiferromagnet in 82 of 96, made strong magnets' net moments 14% too large on average, and gave moments to 13 of 22 that have no magnetic order. Its competing phases and elements may have used any of our builds. Put on one zero, their energies agreed within 0.13 meV per atom in nine of ten, but about one magnetic run in fifty ended in another state."}, "notes": ["The moments are spins alone, and a site's is that within a sphere whose radius is about 0.4 of its atom's shortest bond.", "A label such as Cr1 counts that element's sites, in the structure's order.", "Plain r²SCAN's moments in the antiferromagnetic metals that we tested were about right where the measured ones are large, but 1 to 2 μB too high where those are about 2 μB or less. Plain r²SCAN also gives moments, small or large, to many metals that have no magnetic order."], "caution": "Some of these results are doubtful; see the notes after them.", "values": {"magnetic_order": "antiferromagnetic", "kind_of_order_is_decided_in_this_method": true, "net_moment_μB_per_formula_unit": 0.0, "site_moments_μB": {"Cr1": [1.82, -1.82], "Cr2": [2.23, -2.23]}, "list_of_orders": [{"order": "the ground state's order (spins opposed in 1/3 of the Cr1–Cr1 pairs at 2.81 Å, 1/3 of the Cr2–Cr2 pairs at 2.86 Å, 2/3 at 2.89 Å, all at 4.06 Å and none of the Cr1–Cr2 pairs at 4.16 Å)", "energy_meV_per_magnetic_atom": -102}, {"order": "spins opposed in all of the Cr1–Cr1 pairs at 2.81 Å, all of the Cr2–Cr2 pairs at 2.86 Å, none at 2.89 Å, all at 4.06 Å and none of the Cr1–Cr2 pairs at 4.16 Å", "energy_meV_per_magnetic_atom": -5.0}, {"order": "parallel spins", "energy_meV_per_magnetic_atom": 0}]}, "structure": {"cell": {"a": 2.888, "c": 12.897}, "sites": [["Cr", "2d", "1/3", "2/3", 0.0879], ["Cr", "2d", "1/3", "2/3", 0.4101], ["Ga", "2d", "1/3", "2/3", 0.7523], ["C", "1a", 0, 0, 0], ["N", "1b", 0, 0, 0.5]], "relaxed_in": "r²SCAN", "starting_structure": "a calculated one, made by putting other elements into a structure from the Materials Project or the Crystallography Open Database and relaxing it with the learned potential PET-OMat"}, "ground_state": {"method": "r²SCAN", "program": "dft", "energy_above_hull_meV_per_atom": 23}, "notes_on_the_results": {"notes": ["By their coarse meshes of k-points, the list's energies can be several meV off.", "Spins are opposed in 1/3 of the Cr1–Cr1 pairs at 2.81 Å and in 1/3 of the Cr2–Cr2 pairs at 2.86 Å. The pairs that N bridges at over 140° are Cr–N–Cr at 4.06 Å (180°), all opposed.", "This is the lowest state found from 32 collinear starts. The list's distances and energies, per Cr, are from rougher runs with fewer k-points, on one structure close to the final one. With the two compared states relaxed and with the full k-points, this state lies 101 meV per Cr below parallel spins. The list leaves out further states, from +7.7 up.", "In its magnetic order, a distortion strains the crystal by up to 2.1% and shifts atoms by up to 0.05 Å, which is averaged out in the structure that is given. Before that averaging, Cr2 has 3 N (2 at 2.02 and 1 at 2.05 Å)."]}}